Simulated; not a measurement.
{"material": "amorphous SiO₂/largely crystalline HfO₂ with an oxide layer of 75% Ti and 25% Yb", "family": "dipole layers between amorphous silica and largely crystalline hafnia", "design": {"dopant": "Ti", "codopant": "Yb", "share": 25}, "added_cations_1e14_per_cm2": {"Ti": 5.44, "Yb": 1.81}, "method": "Learned potentials made this structure. NEP89 quenched the two films, and PET-MAD relaxed them, and then, with every mass set to 25 u, melted the middle of the stack at 5000 K, held it at 3200 K for 4.5 ps, cooled it to 1400 K in 9 ps and then to 100 K, and relaxed it. r²SCAN in VASP at 420 eV (PAW, Γ point, dipole correction) then relaxed it for up to 12 steps, towards 0.12 eV/Å. Atoms tagged 0 stayed where the potentials put them, and those tagged 2 moved as one body. A threshold shift is the vacuum step of a blank, which is the same stack with a layer of HfO₂, less this stack's. The learned potential is poor for open 4f shells, so it melted Lu in place of Yb, and only the DFT relaxation tells the two apart. There Yb is trivalent, with its 4f electrons held in the core, so their levels are left out of the gap. Our DFT code has no PAW file of Eu, Gd or Yb with 4f in the core, so VASP calculated these cells. The undoped ones are our DFT code's.", "check_against_measurements": "This method missed its check: for six elements, differences between mean shifts were 0.32 V off, where 0.25 was allowed and predicting no change gives 0.44. That supports a large change's direction, and not its size. The other quantities are unchecked. Measured with Ti alone, in other stacks: about +0.25 V for 1 nm of its oxide (Maeng et al., Applied Physics Letters 96, 082905, 2010). No measured shift was compared for Yb.", "limits": "There is no silicon channel, gate metal or fixed charge, and the layer was put at the interface by hand. The potentials have no explicit long-range electrostatics. PET-MAD's energies favour large dipoles more than r²SCAN's do, so it probably exaggerates differences between layers. The slab's free faces can set its gap. The melt's height is fixed by an assumed volume for each oxide, which the added thickness mostly repeats.", "note": "This is one small glass. Its step scatters from glass to glass by 0.6 to 1.2 V, depending on the layer, so only the mean of many is a prediction. A state's shares are of its weight inside VASP's PAW spheres, and another division would give other shares.", "zero_of_the_shifts": "The blank only adds HfO₂ to HfO₂, which should shift nothing, yet its vacuum step lies 0.26 ± 0.05 V from that of the stack with no layer, for an unknown cause. So the zero of these shifts is unsure by about that much, and those from the blank were mostly more negative than the measured ones. This layer's mean shift is negative from the blank and positive from the stack with no layer, so the calculation doesn't show which way it moves a threshold.", "threshold_shift_of_all_cells_V": {"mean": -0.087, "standard_error": 0.07, "cells": 126, "mean_from_the_stack_with_no_layer": 0.182}, "r2SCAN": {"vacuum_step_hafnia_less_silica_eV": -1.556, "slab_gap_eV": 2.853, "highest_filled_state_shares": {"O": 0.87, "Si": 0.0, "Hf": 0.06, "Ti": 0.02, "Yb": 0.06}, "lowest_empty_state_shares": {"O": 0.06, "Si": 0.0, "Hf": 0.02, "Ti": 0.91, "Yb": 0.01}, "threshold_shift_V": 0.822, "largest_force_left_eV_per_angstrom": 0.387, "dopants": {"Ti": {"effective_coordination_number": 4.38, "oxygen_bond_angstrom": 1.896, "share_of_its_oxygens_on_Si": 0.29, "share_of_its_oxygens_on_Hf": 0.5}, "Yb": {"effective_coordination_number": 4.99, "oxygen_bond_angstrom": 2.172, "share_of_its_oxygens_on_Si": 0.5, "share_of_its_oxygens_on_Hf": 0.2}}, "Si_O_Si_bridges": 43, "oxygens_on_one_Si": 10, "O_O_bonds": 0}, "structure_from_the_learned_potentials": {"cell_angstrom": [10.5, 10.5, 29.0], "elements": "O O Si O O O O O O O Si O O O Si Si O O Si Si O O Si Si O O Si O Si Si O Si Si Si Si Si O Si Si O Si O Si O O O O O Si O O O O O O Si O O O O O O O Si O O Si O O O O O O Hf Hf Hf O O O Hf O O O O O Hf O O O Hf Hf Hf O O O Hf O O O O O Hf O O O O O O O Hf O O O O Hf O Hf O O Hf Hf O O O Hf O O O O O Hf O Hf Hf Hf Hf O Hf O O O Hf O Hf O Ti O O Ti Ti Ti O O O O O O O Ti O O O Ti Yb O Yb O", "tags": "10100010110100101111011010000011100011111111101011110000100000100001011122112221211122111112122221211212212122121111121221112222222111121112222111111111111111111111111", "positions_angstrom": [[8.318, 8.816, 10.114], [10.096, 2.97, 6.202], [1.482, 9.469, 11.277], [10.276, 7.886, 8.325], [8.275, 9.634, 7.681], [0.673, 5.413, 7.443], [7.823, 3.509, 10.465], [6.567, 9.819, 5.536], [1.128, 6.216, 9.852], [0.626, 0.1, 12.075], [7.968, 6.648, 6.55], [5.225, 2.06, 13.868], [10.433, 0.871, 7.746], [6.603, 4.826, 8.543], [5.157, 5.599, 12.273], [10.237, 1.318, 6.191], [9.677, 1.826, 13.208], [2.122, 0.283, 16.132], [2.816, 7.462, 15.186], [1.303, 4.963, 10.873], [8.426, 7.992, 5.695], [4.013, 2.269, 11.362], [4.104, 2.81, 12.914], [3.906, 7.888, 8.101], [0.865, 8.077, 11.827], [9.047, 0.356, 5.567], [1.273, 0.52, 8.577], [5.052, 3.951, 6.721], [8.095, 9.594, 6.069], [8.754, 8.41, 8.633], [5.204, 9.352, 14.782], [4.435, 8.539, 11.183], [3.227, 2.642, 9.96], [2.573, 0.771, 6.037], [4.541, 2.48, 7.172], [5.128, 10.182, 6.202], [3.127, 9.469, 11.635], [7.917, 6.453, 12.405], [7.507, 9.208, 11.47], [7.733, 8.047, 12.553], [6.946, 4.828, 10.117], [5.868, 9.34, 11.321], [9.683, 0.863, 11.933], [2.557, 4.093, 10.258], [4.5, 7.083, 11.972], [2.347, 10.496, 7.473], [2.73, 2.357, 13.648], [4.578, 6.407, 7.952], [9.387, 3.208, 10.138], [10.448, 4.07, 10.967], [5.508, 4.864, 10.866], [9.647, 1.651, 10.505], [7.896, 7.128, 8.12], [5.435, 1.147, 6.884], [3.135, 2.264, 6.376], [9.962, 4.317, 7.164], [4.504, 1.014, 16.241], [4.354, 2.448, 8.778], [2.32, 7.533, 7.862], [6.473, 6.124, 6.193], [8.878, 5.3, 6.44], [1.109, 0.936, 5.356], [4.175, 8.347, 9.61], [0.96, 6.769, 8.337], [9.624, 3.639, 8.611], [4.681, 8.892, 7.087], [5.628, 5.337, 7.344], [1.955, 1.738, 9.441], [3.78, 10.468, 5.278], [9.739, 0.458, 16.101], [8.29, 0.01, 12.003], [1.186, 9.81, 9.697], [5.645, 5.738, 21.712], [6.9, 2.236, 23.293], [8.339, 4.015, 18.438], [5.727, 2.23, 19.58], [8.368, 5.74, 21.898], [5.646, 2.237, 21.711], [5.608, 0.487, 23.668], [5.793, 5.72, 19.618], [5.606, 7.493, 23.667], [2.231, 9.686, 18.642], [7.55, 9.298, 18.082], [7.803, 6.049, 10.808], [0.353, 3.989, 23.66], [9.485, 7.488, 22.186], [4.231, 4.471, 13.029], [7.083, 0.66, 19.546], [9.602, 5.685, 18.099], [0.625, 9.355, 16.025], [8.168, 0.747, 17.721], [6.902, 9.235, 23.293], [4.286, 2.286, 18.241], [3.121, 2.239, 21.907], [5.649, 9.234, 21.71], [9.483, 3.988, 22.185], [0.354, 0.488, 23.66], [2.235, 7.977, 16.639], [8.37, 9.238, 21.899], [4.429, 4.118, 20.016], [2.113, 5.86, 18.266], [4.232, 7.491, 22.198], [6.944, 0.399, 16.182], [8.05, 7.487, 23.716], [2.795, 3.989, 23.72], [6.966, 3.986, 19.885], [5.607, 3.991, 23.668], [9.635, 3.993, 20.062], [8.048, 3.988, 23.712], [1.645, 9.237, 23.293], [9.494, 2.353, 18.082], [0.353, 7.488, 23.66], [0.04, 3.366, 15.336], [9.634, 7.519, 19.98], [8.303, 7.371, 18.125], [1.886, 1.906, 18.305], [0.382, 2.31, 19.565], [0.396, 5.732, 21.704], [1.488, 5.437, 12.4], [1.646, 5.736, 23.292], [6.902, 5.738, 23.293], [6.953, 2.486, 17.752], [4.603, 0.425, 20.067], [7.766, 2.599, 15.214], [9.484, 0.489, 22.187], [3.118, 9.241, 21.907], [2.794, 0.489, 23.722], [3.119, 5.74, 21.906], [0.393, 2.236, 21.705], [8.05, 0.487, 23.715], [4.234, 0.489, 22.198], [10.044, 0.43, 19.938], [3.112, 7.651, 18.501], [0.46, 9.123, 19.56], [5.956, 9.364, 19.589], [4.235, 3.991, 22.196], [4.485, 7.52, 20.055], [3.02, 3.935, 18.256], [7.081, 5.562, 17.863], [0.395, 9.234, 21.705], [8.366, 2.238, 21.899], [1.647, 2.238, 23.292], [2.793, 7.489, 23.72], [0.572, 5.776, 19.564], [6.836, 7.493, 16.372], [3.162, 0.708, 17.65], [1.579, 3.963, 19.736], [10.131, 8.674, 17.693], [9.487, 2.043, 14.99], [6.022, 2.32, 15.667], [0.478, 7.019, 13.272], [5.688, 4.162, 15.877], [6.977, 7.434, 19.648], [2.578, 8.814, 14.337], [4.573, 5.925, 17.935], [4.276, 6.751, 15.394], [9.357, 6.117, 13.047], [6.572, 5.779, 13.094], [6.005, 9.265, 16.283], [4.8, 9.123, 17.848], [1.764, 6.339, 14.633], [1.686, 7.543, 19.944], [5.619, 5.912, 16.367], [3.567, 0.258, 14.475], [10.418, 8.267, 14.555], [1.832, 4.129, 14.578], [2.781, 3.927, 16.363]]}, "structure_after_r2SCAN": {"cell_angstrom": [10.5, 10.5, 29.0], "elements": "O O Si O O O O O O O Si O O O Si Si O O Si Si O O Si Si O O Si O Si Si O Si Si Si Si Si O Si Si O Si O Si O O O O O Si O O O O O O Si O O O O O O O Si O O Si O O O O O O Hf Hf Hf O O O Hf O O O O O Hf O O O Hf Hf Hf O O O Hf O O O O O Hf O O O O O O O Hf O O O O Hf O Hf O O Hf Hf O O O Hf O O O O O Hf O Hf Hf Hf Hf O Hf O O O Hf O Hf O Ti O O Ti Ti Ti O O O O O O O Ti O O O Ti Yb O Yb O", "tags": "10100010110100101111011010000011100011111111101011110000100000100001011122112221211122111112122221211212212122121111121221112222222111121112222111111111111111111111111", "positions_angstrom": [[8.294, 8.834, 10.104], [10.096, 2.97, 6.202], [1.438, 9.53, 11.266], [10.276, 7.886, 8.325], [8.275, 9.634, 7.681], [0.673, 5.413, 7.443], [7.79, 3.533, 10.472], [6.567, 9.819, 5.536], [1.096, 6.227, 9.847], [0.594, 0.17, 12.074], [7.968, 6.648, 6.55], [5.202, 2.261, 13.768], [10.433, 0.871, 7.746], [6.603, 4.826, 8.543], [5.084, 5.71, 12.23], [10.237, 1.318, 6.191], [9.605, 1.916, 13.161], [1.958, 0.527, 15.93], [2.652, 7.698, 14.981], [1.258, 4.979, 10.859], [8.426, 7.992, 5.695], [4.021, 2.342, 11.316], [4.058, 2.954, 12.827], [3.906, 7.888, 8.101], [0.78, 8.135, 11.741], [9.047, 0.356, 5.567], [1.273, 0.52, 8.577], [5.052, 3.951, 6.721], [8.095, 9.594, 6.069], [8.754, 8.41, 8.633], [5.049, 9.592, 14.517], [4.398, 8.64, 11.152], [3.205, 2.671, 9.928], [2.573, 0.771, 6.037], [4.541, 2.48, 7.172], [5.128, 10.182, 6.202], [3.083, 9.561, 11.586], [7.84, 6.498, 12.399], [7.466, 9.259, 11.443], [7.664, 8.09, 12.521], [6.916, 4.854, 10.119], [5.838, 9.422, 11.268], [9.636, 0.908, 11.917], [2.512, 4.112, 10.238], [4.45, 7.188, 11.937], [2.347, 10.496, 7.473], [2.671, 2.483, 13.526], [4.578, 6.407, 7.952], [9.351, 3.223, 10.133], [10.413, 4.077, 10.972], [5.467, 4.94, 10.848], [9.601, 1.662, 10.474], [7.896, 7.128, 8.12], [5.435, 1.147, 6.884], [3.135, 2.264, 6.376], [9.962, 4.317, 7.164], [4.379, 1.137, 16.105], [4.354, 2.448, 8.778], [2.32, 7.533, 7.862], [6.473, 6.124, 6.193], [8.878, 5.3, 6.44], [1.109, 0.936, 5.356], [4.146, 8.391, 9.591], [0.96, 6.769, 8.337], [9.624, 3.639, 8.611], [4.681, 8.892, 7.087], [5.628, 5.337, 7.344], [1.95, 1.744, 9.433], [3.78, 10.468, 5.278], [9.606, 0.691, 16.008], [8.26, 0.044, 11.997], [1.138, 9.833, 9.689], [5.353, 6.046, 21.408], [6.608, 2.544, 22.99], [8.082, 4.312, 18.171], [5.488, 2.524, 19.307], [8.076, 6.048, 21.595], [5.354, 2.545, 21.408], [5.316, 0.795, 23.365], [5.536, 6.02, 19.342], [5.314, 7.801, 23.364], [1.953, 9.952, 18.399], [7.372, 9.589, 17.88], [7.769, 6.077, 10.809], [0.061, 4.297, 23.356], [9.193, 7.797, 21.883], [4.1, 4.612, 12.953], [6.808, 0.944, 19.315], [9.35, 5.968, 17.836], [0.461, 9.602, 15.844], [8.0, 1.016, 17.551], [6.61, 9.543, 22.99], [4.074, 2.596, 17.965], [2.829, 2.547, 21.604], [5.357, 9.542, 21.406], [9.191, 4.296, 21.882], [0.062, 0.796, 23.357], [2.087, 8.248, 16.424], [8.078, 9.546, 21.596], [4.147, 4.431, 19.727], [1.892, 6.134, 18.052], [3.94, 7.799, 21.894], [6.834, 0.678, 15.961], [7.758, 7.795, 23.413], [2.503, 4.297, 23.416], [6.693, 4.284, 19.609], [5.315, 4.299, 23.365], [9.342, 4.273, 19.783], [7.756, 4.297, 23.408], [1.353, 9.545, 22.99], [9.272, 2.693, 17.769], [0.061, 7.796, 23.357], [-0.026, 3.655, 15.142], [9.348, 7.818, 19.717], [8.063, 7.656, 17.867], [1.686, 2.194, 18.097], [0.122, 2.612, 19.268], [0.104, 6.041, 21.4], [1.434, 5.496, 12.369], [1.354, 6.044, 22.988], [6.61, 6.047, 22.989], [6.736, 2.733, 17.546], [4.31, 0.715, 19.748], [7.701, 2.938, 15.112], [9.192, 0.797, 21.884], [2.826, 9.549, 21.604], [2.502, 0.797, 23.419], [2.827, 6.048, 21.602], [0.101, 2.544, 21.402], [7.758, 0.795, 23.411], [3.942, 0.797, 21.895], [9.724, 0.725, 19.583], [2.865, 7.916, 18.28], [0.192, 9.401, 19.288], [5.725, 9.644, 19.323], [3.943, 4.299, 21.893], [4.222, 7.808, 19.807], [2.758, 4.189, 18.033], [6.846, 5.855, 17.615], [0.103, 9.542, 21.402], [8.074, 2.546, 21.596], [1.355, 2.546, 22.988], [2.501, 7.797, 23.417], [0.31, 6.075, 19.281], [6.625, 7.8, 16.164], [3.008, 0.955, 17.47], [1.267, 4.26, 19.466], [9.931, 8.859, 17.438], [9.408, 2.302, 14.919], [5.96, 2.563, 15.533], [0.319, 7.165, 13.219], [5.554, 4.406, 15.697], [6.703, 7.722, 19.371], [2.386, 9.032, 14.119], [4.356, 6.293, 17.676], [4.111, 6.994, 15.104], [9.259, 6.145, 13.075], [6.484, 5.851, 13.087], [5.816, 9.578, 16.053], [4.592, 9.376, 17.622], [1.577, 6.545, 14.548], [1.395, 7.83, 19.685], [5.432, 6.177, 16.133], [3.389, 0.456, 14.304], [10.251, 8.486, 14.401], [1.759, 4.322, 14.34], [2.715, 4.257, 16.138]]}, "run_times": ["melt and quench of 2 cells with the learned potential PET-MAD, 64 runs (167 atoms): 2,597 to 5,814 s each on 4 vCPUs (AMD EPYC, Intel Xeon).", "r²SCAN relaxation in VASP, 128 runs (167 atoms): 1,083 to 16,173 s each on 16 vCPUs (AMD EPYC, Intel Xeon).", "HSE06 single point in VASP, 4 runs (167 atoms): 1,856 to 2,210 s each on 16 vCPUs (AMD EPYC, Intel Xeon)."]}